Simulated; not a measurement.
{"formula": "Na2TeO3", "space_group": "P2_1/c", "property": "Bader charges", "method": {"name": "r²SCAN, with Bader's analysis of the density", "program": "our DFT code", "known_error": "In our tests on over 100 crystals, our DFT code's and VASP's mean charges of an element differed by 0.01 e in the median, and by about 0.3 e at most, in perchlorates, where our DFT code's match a calculation with all the electrons."}, "notes": ["A Bader charge is not an oxidation state: in a salt it's usually smaller, and in an alloy it also counts how the atoms share the space.", "Our own script averages the atoms' charges, and gives any maximum of the density on a bond between two like atoms of a non-metal or metalloid to those atoms.", "The values leave out spin–orbit coupling.", "The remaining notes are on the crystal's structure and ground state.", "The gap in r²SCAN is typically 20 to 30% too narrow, by our tests."], "caution": "The crystal's structure or ground state is in some doubt; see the notes after the results.", "structure": {"cell": {"a": 4.937, "b": 10.231, "c": 6.84, "beta": 91.95}, "sites": [["Na", "4e", 0.2435, 0.2468, 0.4051], ["Na", "4e", 0.2549, 0.5866, 0.8589], ["Te", "4e", 0.2387, 0.5825, 0.3327], ["O", "4e", 0.14, 0.0954, 0.1501], ["O", "4e", 0.2511, 0.0631, 0.6645], ["O", "4e", 0.2719, 0.7164, 0.145]], "relaxed_in": "r²SCAN", "starting_structure": "a measured one from the Crystallography Open Database"}, "values": {"mean_charges_e": {"Na": 0.88, "Te": 2.24, "O": -1.33}, "mean_basin_volumes_Å3": {"Na": 8.4, "Te": 18.1, "O": 17.1}}, "ground_state": {"method": "r²SCAN", "program": "our DFT code", "energy_above_hull_meV_per_atom": 0, "magnetic_order": "none"}, "notes_on_the_results": {"notes": ["The remaining notes are on the crystal's structure and ground state.", "Learned potentials relaxed some other structures of this formula and put them higher, and DFT didn't calculate them, so one may still be lower."]}, "run_times": {"this_property": ["Our DFT code, r²SCAN single point with Bader charges (24 atoms, 120 k-points): 15 s on 16 vCPUs (AMD EPYC)."]}}